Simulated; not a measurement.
{"material": "amorphous Al₀.₇Si₀.₃O₁.₆₅ on Ge", "family": "amorphous insulators on silicon, germanium and other cubic channels", "design": {"channel": "Ge", "host": "Al", "guest": "Si", "share": 0.3, "nitrogen": 0}, "what": "one periodic stack of amorphous Al₀.₇Si₀.₃O₁.₆₅ and Ge(001), with two interfaces", "formula": "Al40Ge88O110Si17", "method": "A stack is periodic, with two abrupt interfaces on Ge(001), and has no native oxide, interlayer, hydrogen or fixed charge. The insulator has just enough extra anions to take the electrons of the faces' cut bonds. The insulator was melted and quenched between the faces by the learned potential PET-MAD, with every mass set to 25 u, under restraints that keep the channel whole, its back bonds free of anions, the anions apart and the film unpolarised. Then r²SCAN relaxed it for up to about eight steps at one k-point, with the channel's inner planes held, and lined up the two sides by the potentials at their atoms. The insulator's edges are medians over 6 cells of the glass alone, which PET-MAD quenched and r²SCAN relaxed. They are from PBE0 with 1/ε∞ of exact exchange, in one snapshot of PET-MAD's zero-point and 300 K vibrations. The channel's edges are HSE06's at r²SCAN's lattice, with the valence edge raised as spin–orbit coupling raises r²SCAN's. The code is our DFT code, but for the channel's lattice and spin–orbit shift and the glass's ε∞, which are VASP's.", "check_against_measurements": {"summary": "This method failed its check, against internal photoemission from one group on 12 channels and photoemission from seven groups on silicon. Between channels, a change in the insulator's conduction edge over the channel's valence edge was 0.68 eV off (root mean square), where 0.5 was allowed and predicting no change gives 0.70. A change of insulator was 0.69 eV off for electrons, against 0.64, and 0.87 for holes, against 0.92. Without silica, both were about twice as far off as predicting no change. Against internal photoemission, the conduction edges of insulators other than silica lay 0.5 eV too low on silicon, on average, and 0.5 eV too high on germanium. Barriers for holes were 0.7 eV too high on average, and Al₂O₃'s and HfO₂'s on silicon 0.9 to 2.3 eV too high. Nine of the alloy channels weren't compared, SiGe among them. The channel's gap, which the barrier for electrons subtracts, is unchecked, as are the density, the permittivity and the bonds.", "properties": {}}, "caveats": ["The potential feels no long-range field, and it sets where the ions near the interface end up, and so the interface's dipole. Melting eight pairs again in r²SCAN moved their mean barriers by up to 0.7 eV, and the standard errors leave that out.", "A stack has a gap if r²SCAN gives it over 0.3 eV at its one k-point. The others are averaged in, and the mean is unsound if they are the majority.", "By our own rule, a cell is partly crystallised if its cations' strongest Bragg peak is over half a perfect crystal's. Glassy ones have 0.15 to 0.4 of it, and some lie between.", "The hybrid's gaps of these glasses can miss those of real films by about 2 eV either way. Silica's is 9.9 eV against a measured 8.9 (Afanas'ev and Stesmans, 2000)."], "against_photoemission": "This very pair wasn't compared. In the check's Al₂O₃ on Ge, the insulator's conduction edge over the channel's valence edge is 0.58 eV above one group's measured value, and the barrier for holes is 0.48 eV above what follows from that group's gap of the insulator. This design may miss by another amount.", "this_stack": {"electron_barrier_ev": 4.086, "hole_barrier_ev": 3.159, "r2scan_gap_at_one_k_point_ev": 0.527}, "mean_of_all_stacks": {"electron_barrier_ev": 3.551, "hole_barrier_ev": 3.696, "percent_with_a_gap": 90.0}, "partly_crystallised": false, "strongest_bragg_peak_of_the_cations": 0.179, "mean_atom_of_the_channel_faces": {"bonds_to_insulator_anions": 2.0, "bonds_to_insulator_cations": 0.188, "bonds_along_the_face": 0.0, "share_with_under_four_bonds": 0.062}, "largest_force_left_ev_angstrom": 0.168, "quench_ps": 13.8, "structure_from_learned_potential": {"lattice_angstrom": [[11.361, 0.0, 0.0], [0.0, 11.361, 0.0], [0.0, 0.0, 32.72]], "sites_fractional": [["Ge", 0.0231, 0.0268, 0.4266], ["Ge", 0.2464, 0.2847, 0.4419], ["Ge", 0.9606, 0.5079, 0.4363], ["Ge", 0.2471, 0.753, 0.4513], ["Ge", 0.476, 0.9774, 0.4356], ["Ge", 0.7979, 0.2551, 0.4429], ["Ge", 0.4745, 0.4729, 0.4247], ["Ge", 0.7722, 0.7667, 0.4298], ["Ge", 0.1201, 0.3976, 0.3952], ["Ge", 0.3666, 0.1374, 0.3974], ["Ge", 0.1347, 0.8704, 0.393], ["Ge", 0.3694, 0.6396, 0.3942], ["Ge", 0.6393, 0.3601, 0.3966], ["Ge", 0.8781, 0.1329, 0.3875], ["Ge", 0.6247, 0.8772, 0.3917], ["Ge", 0.8713, 0.6318, 0.3838], ["Ge", 0.0071, 0.2608, 0.3483], ["Ge", 0.2534, 0.0036, 0.3497], ["Ge", 0.0071, 0.7551, 0.3468], ["Ge", 0.2514, 0.5066, 0.3492], ["Ge", 0.5014, 0.2475, 0.3509], ["Ge", 0.7487, 0.0033, 0.3481], ["Ge", 0.5016, 0.7511, 0.3482], ["Ge", 0.7453, 0.4953, 0.3479], ["Ge", 0.125, 0.125, 0.3038], ["Ge", 0.375, 0.375, 0.3038], ["Ge", 0.125, 0.625, 0.3038], ["Ge", 0.375, 0.875, 0.3038], ["Ge", 0.625, 0.125, 0.3038], ["Ge", 0.875, 0.375, 0.3038], ["Ge", 0.625, 0.625, 0.3038], ["Ge", 0.875, 0.875, 0.3038], ["Ge", 0.0, 0.0, 0.2604], ["Ge", 0.25, 0.25, 0.2604], ["Ge", 0.0, 0.5, 0.2604], ["Ge", 0.25, 0.75, 0.2604], ["Ge", 0.5, 0.0, 0.2604], ["Ge", 0.75, 0.25, 0.2604], ["Ge", 0.5, 0.5, 0.2604], ["Ge", 0.75, 0.75, 0.2604], ["Ge", 0.125, 0.375, 0.217], ["Ge", 0.375, 0.125, 0.217], ["Ge", 0.125, 0.875, 0.217], ["Ge", 0.375, 0.625, 0.217], ["Ge", 0.625, 0.375, 0.217], ["Ge", 0.875, 0.125, 0.217], ["Ge", 0.625, 0.875, 0.217], ["Ge", 0.875, 0.625, 0.217], ["Ge", 0.0, 0.25, 0.1736], ["Ge", 0.25, 0.0, 0.1736], ["Ge", 0.0, 0.75, 0.1736], ["Ge", 0.25, 0.5, 0.1736], ["Ge", 0.5, 0.25, 0.1736], ["Ge", 0.75, 0.0, 0.1736], ["Ge", 0.5, 0.75, 0.1736], ["Ge", 0.75, 0.5, 0.1736], ["Ge", 0.125, 0.125, 0.1302], ["Ge", 0.375, 0.375, 0.1302], ["Ge", 0.125, 0.625, 0.1302], ["Ge", 0.375, 0.875, 0.1302], ["Ge", 0.625, 0.125, 0.1302], ["Ge", 0.875, 0.375, 0.1302], ["Ge", 0.625, 0.625, 0.1302], ["Ge", 0.875, 0.875, 0.1302], ["Ge", 0.0054, 0.0019, 0.0853], ["Ge", 0.2538, 0.2439, 0.0858], ["Ge", 0.0065, 0.4972, 0.0906], ["Ge", 0.2558, 0.7435, 0.087], ["Ge", 0.503, 0.0042, 0.085], ["Ge", 0.7452, 0.2503, 0.0858], ["Ge", 0.5004, 0.5009, 0.0826], ["Ge", 0.7421, 0.7577, 0.0886], ["Ge", 0.1297, 0.379, 0.0466], ["Ge", 0.3827, 0.1269, 0.0394], ["Ge", 0.1368, 0.8683, 0.0451], ["Ge", 0.3724, 0.6276, 0.037], ["Ge", 0.626, 0.3723, 0.0381], ["Ge", 0.8755, 0.1319, 0.0432], ["Ge", 0.637, 0.8895, 0.0405], ["Ge", 0.8804, 0.6309, 0.056], ["Ge", 0.9775, 0.2901, 0.005], ["Ge", 0.2778, 0.9704, 0.0005], ["Ge", 0.9886, 0.7535, 0.0093], ["Ge", 0.2458, 0.4862, 0.9951], ["Ge", 0.4733, 0.2776, 0.9929], ["Ge", 0.7981, 0.981, 0.9965], ["Ge", 0.4955, 0.7765, 0.9994], ["Ge", 0.7771, 0.5069, 0.0099], ["O", 0.6239, 0.2901, 0.6938], ["O", 0.8311, 0.1284, 0.8689], ["O", 0.3981, 0.8201, 0.7223], ["O", 0.7963, 0.6908, 0.6659], ["O", 0.8782, 0.3846, 0.4543], ["O", 0.3867, 0.8725, 0.971], ["O", 0.6082, 0.9112, 0.7118], ["O", 0.0771, 0.4597, 0.554], ["O", 0.4703, 0.4503, 0.713], ["O", 0.8, 0.1706, 0.486], ["O", 0.7305, 0.4929, 0.702], ["Al", 0.0848, 0.3748, 0.8196], ["Al", 0.4782, 0.6216, 0.7962], ["O", 0.3613, 0.0375, 0.6972], ["O", 0.6424, 0.9326, 0.5719], ["Al", 0.7004, 0.0752, 0.8362], ["Al", 0.0806, 0.112, 0.7708], ["Al", 0.8778, 0.1626, 0.5347], ["Al", 0.3547, 0.5588, 0.8803], ["Al", 0.1271, 0.8856, 0.6331], ["Si", 0.866, 0.8147, 0.6543], ["O", 0.9062, 0.4332, 0.9836], ["Al", 0.0743, 0.9616, 0.8657], ["O", 0.4311, 0.3218, 0.7845], ["O", 0.4142, 0.9484, 0.5588], ["Si", 0.9187, 0.9159, 0.7425], ["O", 0.3479, 0.6019, 0.6722], ["Al", 0.6092, 0.5013, 0.8664], ["O", 0.1684, 0.6692, 0.5719], ["Al", 0.3893, 0.2434, 0.9049], ["Al", 0.9347, 0.1567, 0.8292], ["O", 0.3591, 0.6646, 0.9188], ["O", 0.2248, 0.5745, 0.8542], ["Si", 0.3486, 0.9887, 0.8567], ["O", 0.9676, 0.4768, 0.8229], ["O", 0.497, 0.2313, 0.9436], ["Si", 0.7514, 0.2145, 0.7583], ["O", 0.9971, 0.821, 0.7692], ["Al", 0.3572, 0.8966, 0.6051], ["O", 0.4844, 0.5847, 0.8495], ["O", 0.2059, 0.4218, 0.7921], ["Si", 0.8935, 0.5461, 0.8565], ["O", 0.2804, 0.2378, 0.6562], ["O", 0.7522, 0.5259, 0.8438], ["O", 0.4527, 0.8879, 0.8747], ["O", 0.1378, 0.5258, 0.6343], ["O", 0.1986, 0.8949, 0.583], ["O", 0.9049, 0.8676, 0.6976], ["O", 0.5898, 0.3857, 0.5505], ["O", 0.1208, 0.1532, 0.4383], ["Si", 0.6707, 0.216, 0.6556], ["Si", 0.455, 0.5058, 0.6671], ["O", 0.8647, 0.9986, 0.5441], ["O", 0.5652, 0.3659, 0.8514], ["Si", 0.2229, 0.0262, 0.7054], ["O", 0.6047, 0.9711, 0.7938], ["O", 0.6993, 0.9351, 0.8616], ["O", 0.812, 0.2004, 0.6562], ["Al", 0.4213, 0.7993, 0.9186], ["Si", 0.8222, 0.6082, 0.5868], ["O", 0.2007, 0.2823, 0.4938], ["O", 0.0496, 0.825, 0.5238], ["O", 0.7924, 0.9105, 0.7642], ["O", 0.2336, 0.3172, 0.5825], ["O", 0.2488, 0.0458, 0.5039], ["Al", 0.581, 0.8571, 0.8306], ["O", 0.3502, 0.4019, 0.8944], ["O", 0.6545, 0.3171, 0.7736], ["O", 0.0245, 0.2332, 0.96], ["O", 0.8964, 0.8628, 0.9882], ["O", 0.183, 0.153, 0.7302], ["O", 0.1951, 0.9235, 0.7399], ["Al", 0.1987, 0.3735, 0.9051], ["O", 0.9291, 0.8976, 0.8772], ["Si", 0.7144, 0.5727, 0.6629], ["Al", 0.7863, 0.8714, 0.568], ["O", 0.7629, 0.7346, 0.9099], ["O", 0.0982, 0.3305, 0.8702], ["Si", 0.3316, 0.301, 0.6164], ["Al", 0.8035, 0.8034, 0.8637], ["O", 0.1734, 0.6919, 0.7049], ["O", 0.5791, 0.1632, 0.8278], ["O", 0.1411, 0.0064, 0.6657], ["O", 0.4044, 0.42, 0.6324], ["O", 0.6469, 0.2908, 0.6128], ["O", 0.4878, 0.8968, 0.638], ["Al", 0.7344, 0.395, 0.5708], ["Si", 0.1645, 0.7924, 0.5473], ["O", 0.3789, 0.1159, 0.8755], ["O", 0.2772, 0.7937, 0.5153], ["O", 0.0334, 0.6574, 0.9714], ["O", 0.9133, 0.6869, 0.8425], ["Al", 0.3574, 0.8538, 0.7767], ["O", 0.9576, 0.5981, 0.4791], ["O", 0.0424, 0.3099, 0.68], ["O", 0.2357, 0.4192, 0.7121], ["Al", 0.8806, 0.0273, 0.9054], ["O", 0.9911, 0.8175, 0.6299], ["Si", 0.5567, 0.2641, 0.5732], ["Al", 0.197, 0.5452, 0.6818], ["Al", 0.3465, 0.9358, 0.5073], ["O", 0.5711, 0.5843, 0.6554], ["O", 0.8744, 0.869, 0.4497], ["O", 0.0901, 0.6241, 0.7734], ["Al", 0.3341, 0.4185, 0.7579], ["O", 0.2455, 0.7576, 0.7914], ["Al", 0.8237, 0.6417, 0.5028], ["Al", 0.3118, 0.7436, 0.688], ["O", 0.6894, 0.7418, 0.8283], ["O", 0.5993, 0.5484, 0.7748], ["O", 0.9584, 0.6094, 0.5957], ["O", 0.4799, 0.776, 0.7987], ["O", 0.5936, 0.1543, 0.5458], ["Al", 0.1326, 0.3217, 0.5436], ["O", 0.7599, 0.5092, 0.618], ["O", 0.7816, 0.91, 0.6305], ["O", 0.7209, 0.6277, 0.9817], ["Al", 0.0012, 0.5252, 0.9477], ["O", 0.8026, 0.1486, 0.7991], ["Al", 0.6331, 0.9567, 0.626], ["Al", 0.2186, 0.5899, 0.8016], ["O", 0.2233, 0.9373, 0.8738], ["Al", 0.6189, 0.4148, 0.7279], ["Al", 0.1284, 0.1409, 0.9372], ["O", 0.0288, 0.2425, 0.7969], ["Al", 0.1826, 0.2806, 0.693], ["O", 0.6215, 0.5425, 0.9171], ["O", 0.7879, 0.0346, 0.9476], ["O", 0.9231, 0.5222, 0.9033], ["O", 0.0446, 0.0406, 0.8202], ["O", 0.56, 0.7567, 0.948], ["O", 0.2751, 0.8266, 0.6455], ["O", 0.6075, 0.0901, 0.6488], ["Si", 0.6726, 0.661, 0.9359], ["Si", 0.6698, 0.9709, 0.7501], ["O", 0.8317, 0.6343, 0.7637], ["Si", 0.5465, 0.29, 0.8106], ["O", 0.2443, 0.2374, 0.9281], ["O", 0.37, 0.395, 0.9882], ["O", 0.828, 0.7869, 0.523], ["O", 0.7579, 0.7299, 0.5909], ["O", 0.7903, 0.5397, 0.5439], ["Si", 0.0902, 0.5576, 0.5888], ["Al", 0.5494, 0.0137, 0.5408], ["O", 0.3539, 0.568, 0.7727], ["Al", 0.4699, 0.9337, 0.6915], ["O", 0.3599, 0.8749, 0.4513], ["O", 0.9716, 0.0461, 0.7419], ["O", 0.1511, 0.4666, 0.948], ["O", 0.3774, 0.3864, 0.452], ["O", 0.8312, 0.2851, 0.561], ["Al", 0.9061, 0.2662, 0.6884], ["Al", 0.7206, 0.6175, 0.7965], ["O", 0.0098, 0.0185, 0.4806], ["O", 0.7159, 0.6625, 0.4647], ["O", 0.0367, 0.1952, 0.5337], ["O", 0.6902, 0.1058, 0.7355], ["Al", 0.9549, 0.6716, 0.7884], ["O", 0.5017, 0.9861, 0.4901], ["O", 0.0343, 0.0687, 0.9035], ["Al", 0.927, 0.8987, 0.5029], ["O", 0.4337, 0.2255, 0.5936], ["Al", 0.1395, 0.7694, 0.7524], ["Al", 0.126, 0.1268, 0.4947], ["O", 0.1837, 0.0244, 0.9651], ["O", 0.3548, 0.9803, 0.8078], ["O", 0.8529, 0.2847, 0.7367]]}, "structure_after_r2scan": {"lattice_angstrom": [[11.361, 0.0, 0.0], [0.0, 11.361, 0.0], [0.0, 0.0, 32.72]], "sites_fractional": [["Ge", 0.0254, 0.0152, 0.4254], ["Ge", 0.2435, 0.2756, 0.4397], ["Ge", 0.96, 0.5045, 0.4345], ["Ge", 0.2394, 0.7427, 0.4564], ["Ge", 0.4683, 0.967, 0.4367], ["Ge", 0.7977, 0.2479, 0.4415], ["Ge", 0.4653, 0.4758, 0.4214], ["Ge", 0.7708, 0.7617, 0.4292], ["Ge", 0.1184, 0.3925, 0.3939], ["Ge", 0.3664, 0.13, 0.3972], ["Ge", 0.14, 0.8584, 0.3914], ["Ge", 0.3559, 0.6455, 0.3919], ["Ge", 0.6359, 0.3604, 0.3959], ["Ge", 0.8776, 0.1243, 0.3864], ["Ge", 0.6203, 0.8721, 0.3922], ["Ge", 0.8707, 0.63, 0.3823], ["Ge", 0.0044, 0.2574, 0.3482], ["Ge", 0.2505, 0.0004, 0.3495], ["Ge", 0.0059, 0.7538, 0.3459], ["Ge", 0.2499, 0.5025, 0.3482], ["Ge", 0.4996, 0.2453, 0.3507], ["Ge", 0.7449, 0.9985, 0.348], ["Ge", 0.4987, 0.7471, 0.3479], ["Ge", 0.7441, 0.4934, 0.3475], ["Ge", 0.125, 0.125, 0.3038], ["Ge", 0.375, 0.375, 0.3038], ["Ge", 0.125, 0.625, 0.3038], ["Ge", 0.375, 0.875, 0.3038], ["Ge", 0.625, 0.125, 0.3038], ["Ge", 0.875, 0.375, 0.3038], ["Ge", 0.625, 0.625, 0.3038], ["Ge", 0.875, 0.875, 0.3038], ["Ge", 0.0, 0.0, 0.2604], ["Ge", 0.25, 0.25, 0.2604], ["Ge", 0.0, 0.5, 0.2604], ["Ge", 0.25, 0.75, 0.2604], ["Ge", 0.5, 0.0, 0.2604], ["Ge", 0.75, 0.25, 0.2604], ["Ge", 0.5, 0.5, 0.2604], ["Ge", 0.75, 0.75, 0.2604], ["Ge", 0.125, 0.375, 0.217], ["Ge", 0.375, 0.125, 0.217], ["Ge", 0.125, 0.875, 0.217], ["Ge", 0.375, 0.625, 0.217], ["Ge", 0.625, 0.375, 0.217], ["Ge", 0.875, 0.125, 0.217], ["Ge", 0.625, 0.875, 0.217], ["Ge", 0.875, 0.625, 0.217], ["Ge", 0.0, 0.25, 0.1736], ["Ge", 0.25, 0.0, 0.1736], ["Ge", 0.0, 0.75, 0.1736], ["Ge", 0.25, 0.5, 0.1736], ["Ge", 0.5, 0.25, 0.1736], ["Ge", 0.75, 0.0, 0.1736], ["Ge", 0.5, 0.75, 0.1736], ["Ge", 0.75, 0.5, 0.1736], ["Ge", 0.125, 0.125, 0.1302], ["Ge", 0.375, 0.375, 0.1302], ["Ge", 0.125, 0.625, 0.1302], ["Ge", 0.375, 0.875, 0.1302], ["Ge", 0.625, 0.125, 0.1302], ["Ge", 0.875, 0.375, 0.1302], ["Ge", 0.625, 0.625, 0.1302], ["Ge", 0.875, 0.875, 0.1302], ["Ge", 0.0053, 0.0007, 0.0854], ["Ge", 0.2528, 0.2438, 0.0855], ["Ge", 0.0052, 0.4979, 0.0904], ["Ge", 0.2547, 0.7432, 0.0869], ["Ge", 0.5033, 0.0029, 0.0846], ["Ge", 0.7442, 0.2484, 0.0858], ["Ge", 0.4996, 0.4984, 0.0825], ["Ge", 0.7426, 0.7559, 0.0885], ["Ge", 0.125, 0.3759, 0.0458], ["Ge", 0.3773, 0.1212, 0.0385], ["Ge", 0.1318, 0.8641, 0.0443], ["Ge", 0.3674, 0.6218, 0.0366], ["Ge", 0.6216, 0.3663, 0.0372], ["Ge", 0.872, 0.1264, 0.0431], ["Ge", 0.6343, 0.8835, 0.0394], ["Ge", 0.8776, 0.6281, 0.0544], ["Ge", 0.9748, 0.2825, 0.0044], ["Ge", 0.2715, 0.964, 0.999], ["Ge", 0.9857, 0.7485, 0.0073], ["Ge", 0.2429, 0.4776, 0.9936], ["Ge", 0.4673, 0.2696, 0.9915], ["Ge", 0.7949, 0.9741, 0.9959], ["Ge", 0.49, 0.7692, 0.9995], ["Ge", 0.7744, 0.4994, 0.0096], ["O", 0.6265, 0.2738, 0.6912], ["O", 0.8179, 0.1149, 0.8671], ["O", 0.3963, 0.7934, 0.7215], ["O", 0.7905, 0.677, 0.6639], ["O", 0.8787, 0.378, 0.4487], ["O", 0.3796, 0.8616, 0.971], ["O", 0.6098, 0.8891, 0.7092], ["O", 0.0902, 0.4515, 0.5512], ["O", 0.4693, 0.434, 0.7099], ["O", 0.8079, 0.1623, 0.4841], ["O", 0.7238, 0.4805, 0.7002], ["Al", 0.0718, 0.3591, 0.8201], ["Al", 0.4684, 0.6054, 0.7955], ["O", 0.3629, 0.0148, 0.6996], ["O", 0.6402, 0.9172, 0.5714], ["Al", 0.6887, 0.0604, 0.8342], ["Al", 0.0717, 0.102, 0.7706], ["Al", 0.8784, 0.1545, 0.5342], ["Al", 0.3458, 0.5439, 0.8805], ["Al", 0.1249, 0.8699, 0.6346], ["Si", 0.8626, 0.8, 0.6529], ["O", 0.9039, 0.4253, 0.9834], ["Al", 0.0609, 0.9486, 0.8647], ["O", 0.4195, 0.2998, 0.7826], ["O", 0.411, 0.9404, 0.56], ["Si", 0.917, 0.8992, 0.7415], ["O", 0.3427, 0.5816, 0.6704], ["Al", 0.5993, 0.4866, 0.8655], ["O", 0.1673, 0.6608, 0.5733], ["Al", 0.3776, 0.2273, 0.9046], ["Al", 0.9205, 0.1432, 0.8275], ["O", 0.3477, 0.6493, 0.9191], ["O", 0.2136, 0.5527, 0.8551], ["Si", 0.3364, 0.9714, 0.8562], ["O", 0.9563, 0.4612, 0.824], ["O", 0.4878, 0.2175, 0.9425], ["Si", 0.7419, 0.1972, 0.7551], ["O", 0.9941, 0.8039, 0.7683], ["Al", 0.3545, 0.8836, 0.606], ["O", 0.4736, 0.5702, 0.8492], ["O", 0.193, 0.4027, 0.7923], ["Si", 0.8833, 0.5342, 0.8568], ["O", 0.2872, 0.2172, 0.6557], ["O", 0.7425, 0.5142, 0.8438], ["O", 0.4387, 0.8719, 0.875], ["O", 0.1392, 0.5039, 0.6331], ["O", 0.1946, 0.8873, 0.5842], ["O", 0.9031, 0.8477, 0.6969], ["O", 0.5906, 0.3733, 0.5478], ["O", 0.1221, 0.1417, 0.4359], ["Si", 0.6715, 0.2016, 0.6525], ["Si", 0.4522, 0.4887, 0.6646], ["O", 0.8637, 0.9907, 0.5427], ["O", 0.5593, 0.3528, 0.8477], ["Si", 0.2246, 0.0035, 0.708], ["O", 0.5969, 0.9544, 0.7905], ["O", 0.685, 0.9214, 0.8596], ["O", 0.8124, 0.1814, 0.6529], ["Al", 0.4108, 0.7842, 0.919], ["Si", 0.8255, 0.5948, 0.5857], ["O", 0.1985, 0.2742, 0.4915], ["O", 0.0468, 0.8142, 0.5242], ["O", 0.791, 0.8976, 0.7633], ["O", 0.2294, 0.292, 0.5825], ["O", 0.2518, 0.0406, 0.5016], ["Al", 0.571, 0.8423, 0.8279], ["O", 0.3429, 0.3858, 0.8933], ["O", 0.6441, 0.2986, 0.7704], ["O", 0.0145, 0.2186, 0.9597], ["O", 0.8969, 0.86, 0.9856], ["O", 0.1841, 0.1315, 0.7318], ["O", 0.2007, 0.8959, 0.7408], ["Al", 0.1901, 0.3618, 0.9037], ["O", 0.915, 0.8862, 0.8757], ["Si", 0.709, 0.5589, 0.6609], ["Al", 0.786, 0.863, 0.5664], ["O", 0.7482, 0.7215, 0.9078], ["O", 0.0878, 0.3125, 0.8702], ["Si", 0.3321, 0.2819, 0.6151], ["Al", 0.7907, 0.791, 0.8622], ["O", 0.1688, 0.6686, 0.7045], ["O", 0.5667, 0.1465, 0.8258], ["O", 0.1416, 0.9866, 0.6684], ["O", 0.4023, 0.4036, 0.6293], ["O", 0.6473, 0.281, 0.6104], ["O", 0.4853, 0.8805, 0.6378], ["Al", 0.7328, 0.3848, 0.5701], ["Si", 0.1603, 0.7843, 0.5493], ["O", 0.3645, 0.0996, 0.8752], ["O", 0.2741, 0.7879, 0.5175], ["O", 0.0299, 0.651, 0.9696], ["O", 0.9039, 0.674, 0.8418], ["Al", 0.3439, 0.8364, 0.7758], ["O", 0.954, 0.5919, 0.4778], ["O", 0.0442, 0.2757, 0.6786], ["O", 0.2314, 0.396, 0.7117], ["Al", 0.8684, 0.0161, 0.9043], ["O", 0.9889, 0.8031, 0.6289], ["Si", 0.5579, 0.2519, 0.5708], ["Al", 0.1943, 0.5222, 0.6813], ["Al", 0.3445, 0.928, 0.509], ["O", 0.5666, 0.569, 0.6514], ["O", 0.8762, 0.8628, 0.4478], ["O", 0.0804, 0.6035, 0.7737], ["Al", 0.3203, 0.3973, 0.7592], ["O", 0.2382, 0.7342, 0.7919], ["Al", 0.8197, 0.6341, 0.5018], ["Al", 0.3063, 0.7215, 0.6873], ["O", 0.6809, 0.7291, 0.8259], ["O", 0.5904, 0.5335, 0.7746], ["O", 0.9608, 0.588, 0.595], ["O", 0.4686, 0.7599, 0.7978], ["O", 0.5971, 0.1419, 0.5436], ["Al", 0.1335, 0.3089, 0.5428], ["O", 0.7577, 0.4973, 0.6159], ["O", 0.7791, 0.8982, 0.6304], ["O", 0.7174, 0.6159, 0.9797], ["Al", 0.9968, 0.5176, 0.9471], ["O", 0.7906, 0.1328, 0.7967], ["Al", 0.6303, 0.9413, 0.6258], ["Al", 0.2092, 0.5698, 0.8023], ["O", 0.209, 0.9206, 0.8717], ["Al", 0.6145, 0.3979, 0.725], ["Al", 0.1181, 0.1289, 0.9356], ["O", 0.0146, 0.2304, 0.7958], ["Al", 0.1855, 0.2549, 0.6921], ["O", 0.6103, 0.5273, 0.9164], ["O", 0.7781, 0.0266, 0.9469], ["O", 0.9138, 0.5133, 0.9038], ["O", 0.0325, 0.0288, 0.819], ["O", 0.5494, 0.7405, 0.948], ["O", 0.2725, 0.8076, 0.6451], ["O", 0.6046, 0.0792, 0.644], ["Si", 0.6621, 0.6464, 0.9349], ["Si", 0.6671, 0.9526, 0.7478], ["O", 0.8241, 0.62, 0.7629], ["Si", 0.5372, 0.2734, 0.8081], ["O", 0.2341, 0.2264, 0.9281], ["O", 0.3679, 0.3899, 0.9858], ["O", 0.8219, 0.7818, 0.5199], ["O", 0.7707, 0.7209, 0.5893], ["O", 0.7891, 0.5309, 0.5423], ["Si", 0.0944, 0.543, 0.5883], ["Al", 0.5474, 0.0022, 0.5417], ["O", 0.3447, 0.5457, 0.773], ["Al", 0.4675, 0.9072, 0.6922], ["O", 0.3532, 0.8657, 0.4521], ["O", 0.9722, 0.0291, 0.7395], ["O", 0.1458, 0.4565, 0.9471], ["O", 0.3705, 0.3809, 0.4458], ["O", 0.8333, 0.2785, 0.5595], ["Al", 0.9068, 0.237, 0.6873], ["Al", 0.7121, 0.6027, 0.7953], ["O", 0.0138, 0.0067, 0.4793], ["O", 0.7151, 0.6527, 0.4623], ["O", 0.0369, 0.185, 0.532], ["O", 0.6852, 0.0866, 0.7319], ["Al", 0.9464, 0.6569, 0.7881], ["O", 0.4994, 0.973, 0.4907], ["O", 0.0222, 0.056, 0.9026], ["Al", 0.9264, 0.8906, 0.5019], ["O", 0.434, 0.2119, 0.59], ["Al", 0.134, 0.7444, 0.7524], ["Al", 0.1265, 0.118, 0.4932], ["O", 0.1795, 0.0104, 0.9615], ["O", 0.3466, 0.9625, 0.8073], ["O", 0.8464, 0.2651, 0.7339]]}, "definitions": "The barrier for holes is the channel's valence edge less the insulator's, and that for electrons is the insulator's conduction edge less the channel's. By our own rule, the glass's valence edge passes over one filled level for every 20 anions, which in oxides usually puts it 0.2 to 0.7 eV under the highest, and with nitrogen can put it further. Its conduction edge passes over up to as many empty levels that are spread over fewer than ten atoms.", "run_times": ["r²SCAN and HSE06 on the channel's crystal in our DFT code (8 atoms): 44 s on 16 vCPUs (Intel Xeon).", "melt, quench and vibrations of the glass with PET-MAD, 6 runs (122 atoms): 1,939 to 2,261 s each on 4 vCPUs (AMD EPYC, Intel Xeon).", "r²SCAN relaxation of the glass in our DFT code, 6 runs (122 atoms): 97 to 336 s each on 16 vCPUs (AMD EPYC, Intel Xeon).", "levels of the glass in our DFT code, once with HSE06 and twice with dielectric-dependent PBE0, 6 runs (122 atoms): 254 to 381 s each on 16 vCPUs (Intel Xeon).", "melt and quench of the insulator on the channel with PET-MAD, 10 runs (255 atoms): 656 to 3,814 s each on 16 vCPUs (AMD EPYC, Intel Xeon).", "r²SCAN relaxation of the stack in our DFT code, 10 runs (255 atoms): 214 to 877 s each on 16 vCPUs (AMD EPYC, Intel Xeon)."]}